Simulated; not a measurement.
{"formula": "TlGaTeO6", "space_group": "P-31c", "property": "effective masses", "method": {"name": "r²SCAN without spin–orbit coupling or phonons, as the bare bands' conductivity masses, averaged over each edge's carriers at 300 K", "program": "The DFT code and BoltzTraP2 26.3.1"}, "notes": ["A carrier's mass is the harmonic mean over directions.", "The distance to the next band is the least at one k-point, among the states within 0.1 eV of the edge.", "Coordinates of k are in the reciprocal axes of the conventional cell."], "caution": "Some of these results are doubtful; see the notes after them.", "values": {"electron_mass_mₑ": 0.19, "electron_masses_by_direction_mₑ": {"in the ab plane": 0.2, "along c": 0.19}, "electron_density_of_states_mass_mₑ": 0.19, "effective_density_of_conduction_states_at_300_K_per_cm3": 2.1e+18, "conduction_bottom_at": "Γ", "distance_to_the_next_conduction_band_eV": 2.54, "hole_mass_mₑ": 6.2, "hole_masses_by_direction_mₑ": {"in the ab plane": 12, "along c": 3.2}, "hole_density_of_states_mass_mₑ": 19, "effective_density_of_valence_states_at_300_K_per_cm3": 2.1e+21, "valence_top_at": "near k = (0.55, −0.1, 0.28)", "distance_to_the_next_valence_band_eV": 0.0}, "structure": {"cell": {"a": 5.138, "c": 9.457}, "sites": [["Tl", "2b", 0, 0, 0], ["Ga", "2c", "1/3", "2/3", 0.25], ["Te", "2d", "2/3", "1/3", 0.25], ["O", "12i", 0.0068, 0.3683, 0.6379]], "relaxed_in": "r²SCAN", "starting_structure": "a calculated one from the Alexandria database"}, "ground_state": {"method": "r²SCAN", "program": "dft", "energy_above_hull_meV_per_atom": 3, "magnetic_order": "none"}, "notes_on_the_results": {"notes": ["HSE06 puts the valence top at M, so the holes' masses may differ from these.", "The gap of these bands, 1.08 eV, is well under HSE06's with spin–orbit coupling, 2.13, so a light band's mass is probably too light.", "The remaining notes are on the crystal's structure and ground state.", "At its size, the gap in r²SCAN is typically 20 to 40% too narrow, by our tests, and can be under half the real one."], "on_the_method": {"known_error": "We have no test on bands as narrow as its holes', whose masses depend strongly on the functional, and whose real carriers often hop as small polarons."}}, "run_times": {"this_property": ["r²SCAN single point with band energies, 3 runs (18 atoms, 48 k-points): from 9 s (bands at 1 k-point) to 18 s (bands at 40 k-points) on 4 vCPUs (Intel Xeon), summing to 40 s.", "r²SCAN single point with band energies, 4 runs (18 atoms, 48 k-points): from 11 s (bands at 244 k-points) to 16 s (bands at 320 k-points) on 16 vCPUs, summing to 50 s.", "BoltzTraP2, band interpolation and Boltzmann transport (18 atoms, 8 bands, 516 irreducible k-points): 42 s on 4 vCPUs (AMD EPYC).", "Together these used 19 vCPU-minutes."]}}